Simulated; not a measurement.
{"formula": "SrCo3(CO3)4", "space_group": "R3", "property": "electric field gradients and quadrupole couplings", "method": {"name": "r²SCAN+U (U = 2.3 eV on Co)", "program": "dft", "known_error": "In our tests on 74 crystals, none a known magnet or with a U, 83 quadrupole couplings lay typically 10% from the measured ones, but small ones can be far off, and in four salts with nearly degenerate d orbitals Fe's Mössbauer splittings were mostly 1.6 to 3 times too large."}, "notes": ["The gradients are for atoms at rest. Vzz is the tensor's principal value of largest size. A coupling is the size of eQVzz/h, for the isotope's tabulated quadrupole moment Q (Stone, IAEA, INDC(NDS)-0833, 2021). A site's number counts its element's sites in the structure's order.", "The gradients are those of the magnetic state, whose order, uneven filling of the orbitals or slight distortion can give a site a gradient or an asymmetry that the structure's symmetry forbids. Where it makes a site's atoms differ, the largest is given. An NQR line leaves out the hyperfine field of that order, which would split it.", "The remaining notes are on the crystal's structure and ground state.", "In our tests on oxides, the gap in r²SCAN with a U missed measured ones by 0.5 eV on average, and was about as often too wide as too narrow.", "r²SCAN+U can choose the wrong magnetic order, or give one to a crystal that really has none.", "With a U, an order of the d orbitals can distort a crystal far more than it really does."], "caution": "Some of these results are doubtful; see the notes after them.", "values": {"sites": {"Sr": {"Vzz_1e21_V_per_m2": -5.05, "asymmetry": 0.0, "isotope": "87Sr", "quadrupole_coupling_size_MHz": 37.2, "highest_NQR_line_MHz": 6.21}, "Co": {"Vzz_1e21_V_per_m2": 9.52, "asymmetry": 0.34, "isotope": "59Co", "quadrupole_coupling_size_MHz": 96.6, "highest_NQR_line_MHz": 20.5}, "C1": {"Vzz_1e21_V_per_m2": 2.88, "asymmetry": 0.0}, "C2": {"Vzz_1e21_V_per_m2": 2.87, "asymmetry": 0.11}, "O1": {"Vzz_1e21_V_per_m2": 12.4, "asymmetry": 0.82, "isotope": "17O", "quadrupole_coupling_size_MHz": 7.68, "highest_NQR_line_MHz": 2.1}, "O2": {"Vzz_1e21_V_per_m2": 12.7, "asymmetry": 0.98, "isotope": "17O", "quadrupole_coupling_size_MHz": 7.85, "highest_NQR_line_MHz": 2.09}, "O3": {"Vzz_1e21_V_per_m2": 12.7, "asymmetry": 0.93, "isotope": "17O", "quadrupole_coupling_size_MHz": 7.84, "highest_NQR_line_MHz": 2.1}, "O4": {"Vzz_1e21_V_per_m2": -13.1, "asymmetry": 0.96, "isotope": "17O", "quadrupole_coupling_size_MHz": 8.11, "highest_NQR_line_MHz": 2.16}}}, "structure": {"cell": {"a": 9.615, "c": 7.966}, "sites": [["Sr", "3a", 0, 0, 0], ["Co", "9b", 0.0016, 0.5451, 0.0021], ["C", "3a", 0, 0, 0.5004], ["C", "9b", 0.0005, 0.4533, 0.502], ["O", "9b", 0.0017, 0.589, 0.5048], ["O", "9b", 0.0098, 0.21, 0.1881], ["O", "9b", 0.1329, 0.4552, 0.4801], ["O", "9b", 0.1359, 0.1321, 0.5001]], "relaxed_in": "r²SCAN+U (U = 2.3 eV on Co)", "starting_structure": "a calculated one from the Alexandria database"}, "ground_state": {"method": "r²SCAN+U", "program": "dft", "energy_above_hull_meV_per_atom": 34, "magnetic_order": "ferrimagnetic", "kind_of_order_is_decided_in_this_method": false}, "notes_on_the_results": {"notes": ["By Löwdin's projections, Co's d orbitals hold 7.19 electrons, and dxy + dx²−y² − (dxz + dyz)/2 − dz² is +0.35, with z along the axis of Vzz. These counts move charge from anions to cations, so they compare only between sites with like neighbours, and to about 0.03 electron. A positive imbalance makes Vzz more positive, but uneven p orbitals, which aren't counted, often outweigh it.", "Where the asymmetry is near 1, Vzz's sign and axis say little.", "The remaining notes are on the crystal's structure and ground state.", "The crystal's structure is within 0.1 Å of space group R32.", "The crystal's relaxation began in space group R32 with 20 atoms in the primitive cell, and didn't keep that symmetry.", "The magnetic order is undecided, since the lowest states are too close to rank with confidence.", "The gap depends on the order: in r²SCAN+U and on the same k-points, another state, with opposed spins and no net moment, has a gap that is 0.12 eV wider.", "The electrons with a U may settle in several states, and this is the lowest that a search found in this cell."]}, "run_times": {"this_property": ["r²SCAN+U single point with electric field gradients (20 atoms, 6×6×6 k-mesh, spin-polarised): 99 s on 16 vCPUs (AMD EPYC).", "r²SCAN+U single point (20 atoms, 6×6×6 k-mesh, spin-polarised): 2.0 min on 16 vCPUs (AMD EPYC).", "Together these used 58 vCPU-minutes."]}}